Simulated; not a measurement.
{"formula": "Zn4O3S", "space_group": "I-42m", "property": "elastic stiffness", "method": {"name": "r²SCAN, from the stresses under strains of about 1% with the atoms relaxed, at 0 K", "program": "dft", "known_error": "In our tests of r²SCAN on semiconductors and insulators without moments, the bulk modulus was typically 6% from the measured one (167 crystals), and the shear modulus 4%, mostly too high (57)."}, "notes": ["The constants are the independent ones, in Voigt's notation, with x along a and y in the plane of a and b.", "The first three moduli are a polycrystal's, as Hill's means of Reuss's and Voigt's bounds, and they give the sound speeds and the Debye temperature. The hydrostatic bulk modulus is a single crystal's, in the limit of zero pressure. The minimum conductivity is Cahill's estimate of what vibrations alone would carry in the same solid fully disordered, at high temperature, and isn't the crystal's.", "An elastically stable crystal can still have unstable vibrations.", "The remaining notes are on the crystal's structure and ground state.", "The gap of an oxide of Zn, Cd, In or tetravalent Sn in r²SCAN is often half the real one."], "values": {"bulk_modulus_GPa": 126, "shear_modulus_GPa": 39.7, "young_modulus_GPa": 108, "poisson_ratio": 0.36, "elastically_stable": true, "elastic_constants_GPa": {"C11": 158, "C12": 113, "C13": 112, "C33": 147, "C44": 61.0, "C66": 61.0}, "density_g_per_cm3": 5.29, "hydrostatic_bulk_modulus_GPa": 126, "bulk_modulus_bounds_GPa": [126, 127], "shear_modulus_bounds_GPa": [34.5, 45.0], "universal_anisotropy_index": 1.5, "bulk_over_shear_modulus": 3.18, "young_moduli_along_x_y_z_GPa": [62.5, 62.5, 53.9], "linear_compressibilities_along_x_y_z_per_TPa": [2.38, 2.38, 3.17], "longitudinal_sound_speed_km_per_s": 5.82, "transverse_sound_speed_km_per_s": 2.74, "mean_sound_speed_km_per_s": 3.09, "debye_temperature_K": 387, "minimum_lattice_thermal_conductivity_W_per_m_K": 1.1}, "structure": {"cell": {"a": 4.782, "c": 9.38}, "sites": [["Zn", "8i", 0.2231, 0.2231, 0.1367], ["O", "2a", 0, 0, 0], ["O", "4d", 0, 0.5, 0.25], ["S", "2b", 0, 0, 0.5]], "relaxed_in": "r²SCAN", "starting_structure": "a calculated one from the Open Quantum Materials Database"}, "ground_state": {"method": "r²SCAN", "program": "dft", "energy_above_hull_meV_per_atom": 68, "magnetic_order": "none"}, "run_times": {"this_property": ["r²SCAN relaxation in a fixed cell for the elastic constants, 4 runs (8 atoms, 200 k-points, 4 steps): 11 to 21 s each on 4 vCPUs, summing to 66 s."]}}